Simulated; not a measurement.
{"formula": "CrWF6", "space_group": "R-3", "property": "infrared spectrum", "method": {"name": "r²SCAN+U (U = 1 eV on Cr and 3 eV on W), from the harmonic vibrations at Γ and the Born charges, with those charges from Berry phases, and with the electronic permittivity in HSE06", "program": "dft", "known_error": "In our tests of r²SCAN on 200 measured infrared and Raman lines of 41 crystals, half of the frequencies were within 1.6% and nine in ten within 7%, soft ones worst, but no intensity was compared with a measurement; none of those tests was on a magnet."}, "notes": ["In our tests HSE06's electronic permittivity was 5% below the measured one in MnO, and 7 to 25% below PBEsol+U's in four oxides.", "By symmetry, the optical modes are 3Ag + 3Eg, seen in Raman spectra alone; and 4Au + 4Eu, seen in infrared spectra alone.", "Only a few kinds of bond are examined in naming a mode's motion, so it may also stretch others.", "The lines are at their harmonic, transverse frequencies. Stability away from Γ wasn't calculated. Intensities are areas, averaged over directions and for a mole of the formula as it's written. A relative one has the largest as 100, and is null where symmetry forbids the line. Brackets give the direction of the field that is absorbed. Only the main shares of the kinetic energy are given.", "The values leave out spin–orbit coupling.", "The remaining notes are on the crystal's structure and ground state.", "The gap in r²SCAN+U may be too narrow, but a U on Mo or W can also open a gap in a crystal that is really a metal.", "The magnetic orders were compared without spin–orbit coupling, which is strong on W, and can change which is lowest.", "r²SCAN+U can choose the wrong magnetic order, or give one to a crystal that really has none."], "caution": "The crystal's structure or ground state is in some doubt; see the notes after the results.", "values": {"infrared_active_lines": 8, "strongest_line_cm-1": 518, "its_intensity_km_per_mol": 1607, "total_intensity_km_per_mol": 2871, "highest_polar_longitudinal_frequency_cm-1": 667, "lines": [{"frequency_cm-1": 138, "symmetry": "Eg", "relative_intensity": null, "raman_active": true, "kinetic_energy": "F 100%"}, {"frequency_cm-1": 188, "symmetry": "Eu (⊥ c)", "relative_intensity": 2, "raman_active": false, "kinetic_energy": "F 79%, W 17%"}, {"frequency_cm-1": 196, "symmetry": "Au (∥ c)", "relative_intensity": 2, "raman_active": false, "kinetic_energy": "F 66%, W 28%"}, {"frequency_cm-1": 224, "symmetry": "Ag", "relative_intensity": null, "raman_active": true, "kinetic_energy": "F 100%"}, {"frequency_cm-1": 226, "symmetry": "Eu (⊥ c)", "relative_intensity": 2, "raman_active": false, "kinetic_energy": "F 62%, Cr 22%, W 16%"}, {"frequency_cm-1": 262, "symmetry": "Ag", "relative_intensity": null, "raman_active": true, "kinetic_energy": "F 100%"}, {"frequency_cm-1": 265, "symmetry": "Au (∥ c)", "relative_intensity": 3, "raman_active": false, "kinetic_energy": "F 83%, Cr 17%"}, {"frequency_cm-1": 287, "symmetry": "Eg", "relative_intensity": null, "raman_active": true, "kinetic_energy": "F 100%"}, {"frequency_cm-1": 374, "symmetry": "Au (∥ c)", "relative_intensity": 0, "raman_active": false, "kinetic_energy": "F 48%, Cr 34%, W 18%"}, {"frequency_cm-1": 381, "symmetry": "Eu (⊥ c)", "relative_intensity": 8, "raman_active": false, "kinetic_energy": "F 54%, Cr 34%"}, {"frequency_cm-1": 518, "symmetry": "Eu (⊥ c)", "relative_intensity": 100, "raman_active": false, "kinetic_energy": "F 73%, Cr 26%", "motion": "stretches Cr–F"}, {"frequency_cm-1": 520, "symmetry": "Au (∥ c)", "relative_intensity": 61, "raman_active": false, "kinetic_energy": "F 70%, Cr 28%", "motion": "stretches Cr–F"}, {"frequency_cm-1": 538, "symmetry": "Eg", "relative_intensity": null, "raman_active": true, "kinetic_energy": "F 100%", "motion": "stretches Cr–F"}, {"frequency_cm-1": 627, "symmetry": "Ag", "relative_intensity": null, "raman_active": true, "kinetic_energy": "F 100%", "motion": "stretches Cr–F"}]}, "structure": {"cell": {"a": 5.065, "c": 13.957}, "sites": [["Cr", "3a", 0, 0, 0], ["W", "3b", 0, 0, 0.5], ["F", "18f", 0.0159, 0.3715, 0.7463]], "relaxed_in": "r²SCAN+U (U = 1 eV on Cr and 3 eV on W)", "starting_structure": "a calculated one from the Alexandria database"}, "ground_state": {"method": "r²SCAN+U", "program": "dft", "energy_above_hull_meV_per_atom": 0, "magnetic_order": "ferrimagnetic", "kind_of_order_is_decided_in_this_method": false}, "notes_on_the_results": {"notes": ["The Born charges, as means over directions and each element's atoms, are 3.56 for Cr, 3.38 for W and −1.16 for F. A line's dipole needn't follow from the mean Born charges, since their principal values run from −2.41 to −0.48 for F.", "The remaining notes are on the crystal's structure and ground state.", "The magnetic order is undecided, since the lowest states are too close to rank with confidence."]}, "run_times": {"this_property": ["r²SCAN+U finite-difference Γ-point phonons with their ground state (8 atoms, 98 k-points, spin-polarised): 35 s on 16 vCPUs (AMD EPYC).", "r²SCAN+U single point with Berry-phase polarisation, 9 runs (8 atoms, 5×5×5 k-mesh, spin-polarised): 10 to 29 s each on 4 vCPUs (AMD EPYC), summing to 3.9 min.", "HSE06 single point (8 atoms, 3×3×3 k-mesh, spin-polarised): 9 s on 16 vCPUs (AMD EPYC).", "HSE06 DFPT permittivity and Born charges with their ground state (8 atoms, 3×3×3 k-mesh, further k-points of its own for the field's response, spin-polarised): 61 s on 16 vCPUs (AMD EPYC).", "Together these used 44 vCPU-minutes."]}}